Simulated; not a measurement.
{"formula": "SrPbO3", "space_group": "Pnma", "property": "band gap", "method": {"name": "HSE06, without phonons or spin–orbit coupling, but for the values that name the coupling", "program": "dft", "known_error": "In our tests on 150 semiconductors to which it gave 1 to 4 eV, HSE06 missed the measured gap by 0.3 eV on average, and was up to about 1 eV too narrow in ionic ones."}, "notes": ["The change that spin–orbit coupling makes to the gap is from HSE06 made self-consistent with it."], "caution": "The crystal's structure or ground state is in some doubt; see the notes after the results.", "structure": {"cell": {"a": 6.013, "b": 8.355, "c": 5.876}, "sites": [["Sr", "4c", 0.0491, 0.25, 0.4875], ["Pb", "4a", 0, 0, 0], ["O", "4c", 0.4639, 0.25, 0.597], ["O", "8d", 0.2045, 0.5511, 0.7016]], "relaxed_in": "r²SCAN", "starting_structure": "a measured one from the Crystallography Open Database"}, "values": {"band_gap_eV": 1.38, "gap_type": "direct", "valence_top_at": "Γ", "conduction_bottom_at": "Γ", "least_direct_gap_eV": 1.38, "band_gap_with_spin_orbit_eV": 1.36, "least_direct_gap_with_spin_orbit_eV": 1.36}, "measured": ["Measured: band gap 1.76 eV (optical)."], "ground_state": {"method": "r²SCAN", "program": "dft", "energy_above_hull_meV_per_atom": 0, "band_gap_eV": 1.0, "band_gap_with_spin_orbit_eV": 0.98, "magnetic_order": "none"}, "notes_on_the_results": {"notes": ["The remaining notes are on the crystal's structure and ground state.", "Learned potentials relaxed some other structures of this formula and put them higher, and DFT didn't calculate them, so one may still be lower."]}, "run_times": {"this_property": ["HSE06 single point with band energies (20 atoms, 64 k-points, bands at 2 k-points): 32 s on 16 vCPUs (AMD EPYC).", "HSE06 single point (20 atoms, 18 k-points): 11 s on 16 vCPUs (AMD EPYC).", "HSE06+SOC single point (20 atoms, 18 k-points): 51 s on 16 vCPUs (AMD EPYC 9R45).", "Together these used 25 vCPU-minutes."]}}